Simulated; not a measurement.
{"formula": "Rb2WCl2F4", "space_group": "C2/m", "property": "orbital make-up of the electronic states", "method": {"name": "r²SCAN+U (U = 3 eV on W), with Löwdin's projections of the states", "program": "our DFT code", "known_error": "In our tests on eleven compounds of Cr to Ni, VASP's U, which acts on other orbitals than our DFT code's, gave the d states 1 to 9 points more of the valence edge, in one made the lowest empty state another band's, and moved the d states' centre up by up to 0.4 eV and the anion's p down by up to 0.6 in the five where those were compared, while another choice of orbitals often changes a share by 10 to 60% of itself."}, "notes": ["Our DFT code projects the states on free atoms' orbitals, made orthogonal by Löwdin's method, and our own script averages over energy, so counts and shares are approximate.", "A shell's centre is the mean energy of the middle 80% of its filled states, over all its element's atoms, and its marks are the means around their 10% and 90% points. Its count includes its share of the bonds, so a formally empty shell has one too.", "What a shell has below the lowest energy that is counted, as in the 2s bands of N, O and F, is left out, so its count can be short.", "Energies are from the valence-band top, and states are counted down to −12 eV, or −17 for Rb 4p. A shell may have gaps between its marks, so its centre is a mean and needn't be a level. Weight in a distant band can pull a mark far out, and the centre too.", "The U lowers the filled states of the shell that it acts on and raises the empty ones, so these figures depend on its size.", "The shares of the highest filled and the lowest empty state are means over any states that are degenerate with them. Those within 0.3 eV can differ, since a flatter band nearby can outweigh that state.", "The rest of the states lies in shells that aren't named, such as most elements' outer s, or in no orbital, as between the atoms. Most metals' empty p shells aren't projected on, so their neighbours' counts and shares take in part of that weight.", "These states are calculated without spin–orbit coupling, which would split Rb 4p and W 5d.", "The remaining notes are on the crystal's structure and ground state.", "The gap in r²SCAN+U may be too narrow, but a U on Mo or W can also open a gap in a crystal that is really a metal.", "The magnetic orders were compared without spin–orbit coupling, which is strong on W, and can change which is lowest.", "r²SCAN+U can choose the wrong magnetic order, or give one to a crystal that really has none."], "caution": "The crystal's structure or ground state is in some doubt; see the notes after the results.", "structure": {"cell": {"a": 12.167, "b": 6.243, "c": 5.169, "beta": 93.28}, "sites": [["Rb", "4i", 0.3598, 0, 0.3432], ["W", "2a", 0, 0, 0], ["Cl", "4i", 0.1826, 0, 0.823], ["F", "8j", 0.0496, 0.2266, 0.2397]], "relaxed_in": "r²SCAN+U (U = 3 eV on W)", "starting_structure": "a calculated one from the Alexandria database"}, "values": {"filled_shells": {"Rb 4p": {"electrons_per_atom": 6.0, "centre_eV": -9.77, "lower_mark_eV": -10.0, "upper_mark_eV": -9.6}, "W 5d": {"electrons_per_atom": 3.4, "centre_eV": -3.7, "lower_mark_eV": -6.2, "upper_mark_eV": -0.1}, "Cl 3p": {"electrons_per_atom": 5.6, "centre_eV": -2.66, "lower_mark_eV": -4.4, "upper_mark_eV": -1.9}, "F 2p": {"electrons_per_atom": 5.6, "centre_eV": -4.64, "lower_mark_eV": -6.2, "upper_mark_eV": -3.3}}, "shares_within_0.3_eV_of_the_valence_band_top_percent": {"W 5d": 56, "Cl 3p": 21, "F 2p": 20, "the rest": 3}, "shares_within_0.3_eV_of_the_conduction_band_bottom_percent": {"W 5d": 77, "F 2p": 20, "the rest": 4}, "shares_of_the_highest_filled_state_percent": {"W 5d": 55, "F 2p": 22, "Cl 3p": 21, "the rest": 2}, "shares_of_the_lowest_empty_state_percent": {"W 5d": 75, "F 2p": 19, "the rest": 6}}, "ground_state": {"method": "r²SCAN+U", "program": "our DFT code", "energy_above_hull_meV_per_atom": 0, "magnetic_order": "antiferromagnetic", "kind_of_order_is_decided_in_this_method": false}, "notes_on_the_results": {"notes": ["The highest energy at which Rb 4p holds most of the states is −9.57 eV, and the next band begins 3.05 eV above that.", "The remaining notes are on the crystal's structure and ground state.", "The magnetic order is undecided, since the lowest states are too close to rank with confidence.", "The gap depends on the order: in r²SCAN+U and on the same k-points, another state, with a net moment of 2.0 μB per formula unit, has a gap that is 0.12 eV narrower.", "The electrons with a U may settle in several states, and this is the lowest that a search found in this cell."]}, "run_times": {"this_property": ["Our DFT code, r²SCAN+U single point with density of states (18 atoms, 60 k-points, 495-point k-mesh for the density of states, spin-polarised): 93 s on 16 vCPUs (Intel Xeon)."]}}